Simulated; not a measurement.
{"material": "amorphous Si₆₄Ba₃₆ oxide", "nominal_atomic_percent": {"Ba": 13.64, "O": 62.12, "Si": 24.24}, "how_its_cells_were_made": "The learned potential PET-MAD-S 1.6 cooled 6 melts of about 99 atoms (starting temperature 3900 to 4400 K) at 86 to 97 K/ps, with its pressure corrected to DFT's, to 45% of their starting temperature, and then to 300 K in a few ps. VASP, in r²SCAN+rVV10 without spin, then relaxed each glass's atoms and volume at 0 K. Springs kept the hot anions from pairing. So fast a quench leaves more disorder than a real glass has, and the composition may really crystallise or unmix.", "cell": "Number 1 of 6. One cell's values scatter about the glass's.", "atoms_in_the_cell": {"Ba": 14, "O": 62, "Si": 24}, "structure": {"method": "A learned potential's quench, last relaxed in r²SCAN+rVV10 by our DFT code.", "cubic_cell_side_angstrom": 11.713, "positions_angstrom": {"Ba": [[11.49, 8.29, 0.39], [9.42, 8.01, 4.04], [7.1, 0.04, 4.28], [8.69, 0.49, 0.41], [5.97, 11.02, 8.33], [3.53, 8.35, 10.14], [11.05, 2.24, 4.04], [11.51, 7.03, 7.87], [1.11, 10.88, 7.52], [6.25, 3.15, 7.14], [5.36, 4.28, 11.61], [6.8, 6.8, 7.58], [2.2, 5.58, 3.42], [2.67, 10.17, 3.69]], "O": [[6.12, 8.38, 9.42], [8.36, 3.59, 5.08], [5.88, 9.16, 6.85], [10.97, 9.38, 6.41], [0.9, 2.47, 7.19], [11.6, 4.61, 8.56], [8.05, 10.04, 10.37], [0.31, 3.96, 2.37], [1.99, 6.57, 0.89], [2.87, 11.57, 5.8], [1.79, 6.53, 5.96], [10.53, 3.64, 6.31], [3.37, 10.9, 9.43], [4.14, 11.14, 1.21], [6.38, 7.62, 4.87], [11.62, 2.1, 0.53], [2.17, 8.6, 7.64], [0.64, 0.12, 3.56], [1.47, 0.62, 10.6], [8.69, 3.56, 2.51], [3.36, 2.45, 6.18], [3.96, 3.89, 2.99], [7.12, 5.4, 3.58], [10.17, 4.2, 0.44], [5.24, 4.73, 9.0], [3.76, 6.63, 7.91], [11.36, 9.46, 2.78], [5.44, 5.26, 5.61], [5.83, 9.65, 11.54], [4.02, 1.29, 10.98], [2.94, 1.64, 8.63], [10.02, 0.13, 6.88], [2.31, 1.23, 1.27], [4.92, 1.95, 1.58], [8.64, 10.12, 5.3], [10.38, 2.2, 8.5], [9.81, 11.63, 9.48], [4.23, 1.31, 3.99], [5.4, 0.81, 6.28], [8.28, 4.62, 7.5], [5.2, 10.05, 4.38], [9.55, 6.06, 5.67], [1.01, 4.39, 11.48], [6.75, 10.97, 1.86], [1.01, 6.92, 10.23], [3.84, 8.1, 5.55], [7.87, 7.66, 11.28], [6.98, 7.58, 2.0], [2.79, 4.19, 8.0], [6.37, 2.79, 3.6], [4.74, 8.89, 2.0], [10.58, 9.08, 9.8], [7.8, 2.84, 0.14], [3.13, 5.45, 10.31], [0.19, 11.26, 0.97], [8.79, 9.76, 7.91], [7.86, 1.19, 8.11], [4.82, 6.53, 3.13], [7.78, 5.34, 0.74], [5.03, 6.73, 0.42], [9.88, 0.12, 2.65], [9.56, 7.16, 1.58]], "Si": [[6.95, 8.84, 10.67], [3.86, 0.98, 0.86], [8.64, 3.95, 0.88], [2.47, 2.72, 7.5], [5.33, 8.84, 5.4], [3.73, 5.23, 8.78], [5.49, 10.19, 1.33], [5.35, 7.37, 1.82], [2.84, 7.45, 6.72], [9.62, 10.23, 6.53], [5.86, 6.14, 4.37], [1.72, 5.84, 11.18], [0.95, 0.87, 0.42], [11.3, 11.06, 2.62], [7.6, 3.88, 3.68], [4.79, 2.58, 3.12], [9.42, 0.94, 8.21], [11.28, 3.33, 7.76], [2.96, 0.64, 9.9], [9.4, 10.03, 9.4], [11.68, 3.74, 0.83], [9.19, 4.6, 6.2], [8.11, 6.93, 1.01], [3.96, 1.0, 5.61]]}}, "density": {"method": "The volume that VASP's r²SCAN+rVV10 gave after the learned potential's quench.", "known_error": "It was 4% from the measured density (root mean square) in 45 oxide glasses and dense films.", "g_per_cm3": 3.71}, "thermal_conductivity": {"method": "Calculated by the harmonic theory of Allen and Feldman, in r²SCAN+rVV10 without spin, by our plane-wave PAW DFT code. That relaxed the cell's atoms again at its volume, to 0.003 eV/Å, and found its force constants by perturbation theory, at 500 eV and Γ. They were interpolated to 4×4×4 wavevectors, with the long-ranged forces of the Born charges. A mode's diffusivity sums its couplings to the others by the heat flux, and we gave that sum's delta function a Gaussian's standard deviation of 1.2 meV, which is four spacings of the lower half of the modes. The modes have Bose–Einstein statistics, and the structure is frozen at every temperature. Anharmonicity, the long free paths of sound waves, any electrons' heat and a film's interfaces are left out.", "known_error": "It usually reads low, and it failed its check on films. For about 55 bulk oxide glasses at room temperature, it gave a median 0.8 of the measured value, and 0.65 to 1.1 for eight in ten. About a quarter of those were measured as diffusivities, which we multiplied by our own heat capacities. For 19 oxide and nitride films the median was 0.8 too, but that range was 0.5 to 1.6, and it predicted the changes between one laboratory's films no better than assuming none. In–Zn and In–Ga–Zn oxides read 0.45 to 0.75, and no oxide of Hf or Zr could be checked. Other temperatures are nearly unchecked, and the cold values can be much lower still, as Si₃N₄'s was at 100 K.", "cautions": ["Some of these results are doubtful; see the notes after them."], "at_300_k_w_per_m_k": 0.548, "along_x_y_and_z_at_300_k_w_per_m_k": [0.511, 0.57, 0.562], "by_temperature_w_per_m_k": {"100 K": 0.319, "150 K": 0.407, "200 K": 0.469, "250 K": 0.514, "300 K": 0.548, "400 K": 0.594, "500 K": 0.623, "600 K": 0.642}, "notes_on_the_results": {"cautions": ["In this cell, some interpolated modes away from Γ are imaginary, and are left out."]}}, "dielectric_response": {"method": "Perturbation theory in r²SCAN+rVV10 by our DFT code, on a shifted 2×2×2 mesh, with the ions' part from the harmonic modes at Γ. One soft mode can dominate that part in a cell.", "known_error": "These weren't themselves checked against measurements. In 356 oxide cells both constants were a median 2% above those of a method in VASP, whose static constant erred by about 25% against measured oxides. That one was 1.6 to 1.8 times too high for five of nine films with much La or Zr, and only 0.4 to 0.6 of the four highest measured constants, those of Nb₂O₅, SrTa₂O₆, LaLuO₃ and a bismuth borate.", "electronic_dielectric_constant": 2.63, "static_dielectric_constant": 9.3, "mean_born_charges_e": {"Ba": 2.6, "O": -1.79, "Si": 3.09}}, "run_times": ["r²SCAN+rVV10 relaxation, perturbation theory with a field and Allen–Feldman sums in our DFT code (100 atoms): 558 s on 16 vCPUs (AMD EPYC)."]}